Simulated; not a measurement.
{"formula": "Zr2VAlN", "space_group": "P4/mmm", "property": "plasma frequency and Fermi velocity", "method": {"name": "r²SCAN", "program": "The DFT code and BoltzTraP2 26.3.1", "known_error": "In our tests on 28 metals, its plasma frequencies missed the measured ones by 13% in the median and were mostly too high, most of all in the magnets Fe and FeSn, at 1.7 and 2.6 times the measured."}, "notes": ["BoltzTraP2 interpolated the bands from 237 irreducible k-points. The sums over the Fermi surface are at 300 K, without spin–orbit coupling. The plasma frequency is Drude's, unscreened. All electrons are taken to have one mean free path λ, which isn't calculated. Correlations that make electrons heavier are left out."], "values": {"plasma_frequency_eV": 3.52, "rms_fermi_velocity_1e5_m_per_s": 3.2, "resistivity_times_mean_free_path_1e-16_ohm_m2": 13.1, "lowest_plasma_frequency_eV": 3.07, "highest_plasma_frequency_eV": 4.27, "resistivity_times_mean_free_path_along_best_axis_1e-16_ohm_m2": 8.87, "resistivity_times_mean_free_path_along_worst_axis_1e-16_ohm_m2": 17.3}, "structure": {"cell": {"a": 4.552, "c": 3.813}, "sites": [["Zr", "2e", 0, 0.5, 0.5], ["V", "1a", 0, 0, 0], ["Al", "1c", 0.5, 0.5, 0], ["N", "1b", 0, 0, 0.5]], "relaxed_in": "r²SCAN", "starting_structure": "a calculated one from the Alexandria database"}, "ground_state": {"method": "r²SCAN", "program": "dft", "energy_above_hull_meV_per_atom": 115, "magnetic_order": "none"}, "notes_on_the_results": {"notes": ["The plasma frequency is 3.07 eV in the ab plane and 4.27 along c, with a root mean square of 3.52. On their own k-mesh, these sums have 0.73 states per eV and atom at the Fermi level.", "The resistivity times λ is 17.3 × 10⁻¹⁶ Ω m² in the ab plane and 8.87 along c, with a harmonic mean of 13.1."]}, "run_times": {"this_property": ["r²SCAN single point with band energies, 3 runs (5 atoms, 504 k-points): from 9 s (bands at 100 k-points) to 15 s (bands at 320 k-points) on 4 vCPUs (AMD EPYC), summing to 33 s.", "BoltzTraP2, band interpolation and Boltzmann transport, 2 runs (5 atoms): 3 s (5 bands, 100 irreducible k-points) and 3 s (6 bands, 237 irreducible k-points) on 4 vCPUs (AMD EPYC).", "Together these used 2.6 vCPU-minutes."]}}